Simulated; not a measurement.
{"formula": "Fe4Co", "space_group": "Fmmm", "property": "optical response and colour of a metal", "method": {"name": "r²SCAN", "program": "dft", "known_error": "In our tests on 21 metals, its reflectance near 633 nm missed the measured one by 4 percentage points in the median, but by 19 to 28 in copper, TiN and AuAl₂, and in an earlier test by 38 in VN."}, "notes": ["The spectrum is that of independent particles, without local fields or spin–orbit coupling. The free electrons' damping isn't calculated, but taken as 0.1 eV. The transitions between bands are smeared by 0.1 eV, and their lifetimes, which would smooth peaks and dips, are left out.", "A reflectance is a flat surface's at normal incidence, and the colour is that of its mirror reflection in daylight. They and ε are means over polarisations. The film is free-standing and has that mean ε, and the sunlight is AM1.5G. The sphere is far smaller than the wavelength, and a value for a range is a mean over photon energy. The dip is the lowest clear local minimum from 390 to 750 nm, and its place is only rough.", "These are the figures of the magnetic order that is given, and can change much with that order. The plasma energy and colour can be far off if the moments are false.", "The lowest plasmon is taken as the first energy at which ε₁ rises through zero with an ε₂ under 2, or under 5 if that zero is sharp. The strongest peak of energy loss can lie far higher.", "The remaining notes are on the crystal's structure and ground state.", "r²SCAN puts the magnetic metals Cr, Fe and Co too low in energy beside many of their compounds, so one that has been made can seem unstable, most of all where that element is among its competing phases.", "r²SCAN can give a metal moments that are too large, or that the real one lacks, and can choose the wrong order."], "caution": "The crystal's structure or ground state is in some doubt; see the notes after the results.", "structure": {"cell": {"a": 2.848, "b": 4.03, "c": 20.072}, "sites": [["Fe", "8i", 0, 0, 0.1997], ["Fe", "8i", 0, 0, 0.4015], ["Co", "4a", 0, 0, 0]], "relaxed_in": "r²SCAN", "starting_structure": "a calculated one from the Alexandria database"}, "values": {"unscreened_plasma_energy_of_free_electrons_eV": 6.42, "least_unscreened_plasma_energy_over_polarisations_eV": 6.24, "polarisation_of_plasmon_and_onset": "none, as they are those of the mean ε", "lowest_plasmon_eV": 7.07, "interband_onset_eV": null, "reflectance_percent": {"450 nm": 52, "550 nm": 53, "633 nm": 56, "650 nm": 56}, "permittivity_at_633_nm": {"ε1": -2.8, "ε2": 19}, "dip_in_reflectance": {"wavelength_nm": 400, "reflectance_percent": 49}, "interband_ε2": {"0.5 eV": 31, "0.75 eV": 25, "1 eV": 28, "1.25 eV": 23, "1.5 eV": 21, "2 eV": 18, "3 eV": 15, "5 eV": 5.8}, "plasmonic_quality_−ε1/ε2_at_633_nm": 0.15, "colour_CIELAB": {"L*": 78, "a*": 1, "b*": 2, "C*": 3}, "sunlight_absorbed_by_an_opaque_piece_percent": 37, "daylight_through_a_10_nm_film_percent": 25, "width_of_hyperbolic_range_eV": 0.0, "absorption_of_a_small_sphere_in_water_um2_per_um3": {"400 to 700 nm": 15, "700 to 1350 nm": 5.5}, "mean_interband_ε2_from_800_to_2500_nm": 25}, "ground_state": {"method": "r²SCAN", "program": "dft", "energy_above_hull_meV_per_atom": 44, "magnetic_order": "ferromagnetic"}, "notes_on_the_results": {"notes": ["The free electrons' plasma energy is 6.42 eV (6.6 along a, 6.4 along b and 6.2 along c). The mean ε₁ first rises through zero at 3.01 eV, but with an ε₂ of 15 that is too damped to count as a plasmon. The lowest zero that is sharp, or has little loss, is the plasmon at 7.07 eV. By axis, the lowest plasmons are: 7.11 eV (a zero at 2.94 eV is too damped) along a, 7.08 eV (a zero at 3.16 eV is too damped) along b and 7.04 eV (a zero at 2.38 eV is too damped) along c.", "Up to 8 eV, the mean ε₂ of the transitions between bands has a local peak of 6.0 at 7.7 eV. It is already over 1 at 0.3 eV, the lowest energy that is looked at, so no onset is given. A clear window, in which it stays under 1 just above the plasmon, is looked for only where the plasmon lies under 5 eV.", "At 633 nm, depending on the polarisation, it reflects 58% along a, 55% along b and 54% along c, a contrast of 4 points.", "The absorption of a small sphere of it in water has no strong, clear peak between 0.5 and 5 eV, but rises to 82 μm² per μm³ by 5 eV. The sphere's plasmon needs ε₁ near −3.5 and a small ε₂.", "From 2.38 eV to 2.75 eV, ε₁ is negative for one polarisation and positive for another, and that is the widest of several such stretches. But to count as hyperbolic it has to be larger in size than ε₂ in both, and no such range is 0.05 eV wide. Within that stretch it comes nearest at 2.60 eV, where ε is −1.8 + 16i along a, −0.29 + 17i along b and 1.6 + 17i along c.", "The remaining notes are on the crystal's structure and ground state.", "The crystal lies 44 meV per atom above another structure of this formula, one from Alexandria in space group I4/mmm."]}, "run_times": {"this_property": ["r²SCAN single point with independent-particle optics (5 atoms, 1,600 k-points, 95 bands, k·p interpolation between the k-points, spin-polarised): 4.1 min on 4 vCPUs (AMD EPYC)."]}}